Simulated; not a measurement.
{"formula": "K8O3I2", "space_group": "C2/m", "property": "relaxed structure and formation energy", "method": {"name": "r²SCAN+rVV10", "program": "dft"}, "notes": ["A learned potential took the relaxation's first steps, and DFT finished it. No distortion of lower symmetry was looked for, except any that an order of spins or orbitals brings, so the crystal may be unstable against one.", "The values with spin–orbit coupling rest on a further run, with no atom moved. All the others leave it out.", "The hull is built from a list of measured and predicted phases of these elements, in the same method. Most of those were relaxed by a learned potential and then loosely by DFT, which in a few left the potential's cell as it was.", "A label such as K1 counts that element's sites, in the structure's order.", "The formation energy is relative to bcc K, O₂ molecules and solid I₂.", "Our list of phases has no other structure of this formula, so none was compared.", "The gap in r²SCAN+rVV10 is typically 20 to 30% too narrow, by our tests."], "structure": {"cell": {"a": 16.294, "b": 8.154, "c": 6.963, "beta": 108.78}, "sites": [["K", "4i", 0.0826, 0, 0.3938], ["K", "4i", 0.3981, 0, 0.4994], ["K", "8j", 0.0866, 0.2125, 0.8763], ["O", "2a", 0, 0, 0], ["O", "4h", 0, 0.2574, 0.5], ["I", "4i", 0.2725, 0, 0.8267]], "relaxed_in": "r²SCAN+rVV10", "before_relaxation": {"source": "a calculated one from the Alexandria database", "space_group": "C2/m", "cell": {"a": 16.696, "b": 8.38, "c": 7.095, "beta": 108.96}, "sites": [["K", "4i", 0.0823, 0, 0.3941], ["K", "4i", 0.4031, 0, 0.5162], ["K", "8j", 0.0866, 0.2109, 0.8756], ["O", "2a", 0, 0, 0], ["O", "4h", 0, 0.2577, 0.5], ["I", "4i", 0.2742, 0, 0.8295]]}}, "values": {"formation_energy_eV_per_atom": -1.32, "energy_above_hull_meV_per_atom": 68, "cohesive_energy_eV_per_atom": 2.77, "band_gap_eV": 1.29, "gap_is_direct": false, "least_direct_gap_eV": 1.35, "density_g_per_cm3": 2.33, "volume_Å3_per_atom": 33.69, "magnetic_order": "none", "formation_energy_with_spin_orbit_eV_per_atom": -1.316, "band_gap_with_spin_orbit_eV": 1.29, "least_direct_gap_with_spin_orbit_eV": 1.35, "dimensions_of_bonding": 3, "is_polar": false, "nearest_neighbours_Å": {"K–O": 2.55, "K–I": 3.46}, "neighbours": {"K1": "3 O (1 at 2.64 and 2 at 2.72 Å), 3 K (2 at 3.29 and 1 at 3.46 Å) and 1 I at 3.56 Å [KO₃I, with angles of 98, 99, 101 and 153°]", "K2": "2 O at 2.58 Å (100° apart), 1 K at 3.32 Å and 1 I at 3.52 Å [KO₂I, with angles of 100 and 120°]", "K3": "2 O at 2.55 and 2.57 Å (105° apart), 3 K (1 at 3.29, 1 at 3.47 and 1 at 3.58 Å) and 2 I at 3.46 and 3.60 Å [KO₂I₂, with angles of 88 to 126°]", "O1": "6 K (4 at 2.55 and 2 at 2.64 Å)", "O2": "6 K (2 at 2.57, 2 at 2.58 and 2 at 2.72 Å)", "I": "6 K at 3.46 to 3.60 Å"}, "lowest_mixture_of_other_formulas": [{"formula": "K3OI", "space_group": "Pm-3m", "share_of_atoms": 0.769, "formation_energy_eV_per_atom": -1.441, "structure_is_from": "the Materials Project"}, {"formula": "K2O", "space_group": "Fm-3m", "share_of_atoms": 0.231, "formation_energy_eV_per_atom": -1.214, "structure_is_from": "the Materials Project"}], "energy_above_that_mixture_meV_per_atom": 68}, "notes_on_the_results": {"notes": ["The relaxed crystal is itself among the listed phases, one from Alexandria.", "No moments survive from a start with parallel spins.", "The band gap is indirect, from the zone-boundary point k = (0.5, 0.5, 0) to Γ. The least direct gap lies at Γ. Here k is in the reciprocal axes of the conventional cell."], "on_the_method": {"known_error": "On compounds with a large volume per atom in our tests, it missed measured formation enthalpies by 0.06 eV per atom and volumes by 1.7% on average. Its competing phases and elements may have used any of our builds. Put on one zero, their energies agreed within 0.13 meV per atom in nine of ten, but about one magnetic run in fifty ended in another state."}}, "run_times": {"relaxation_and_ground_state": ["The learned potential PET-MAD, first guess at the structure, which DFT may not use (13 atoms): 14 s on 4 vCPUs (AMD EPYC).", "r²SCAN+rVV10 single point, 3 runs (13 atoms): from 8 s (16 k-points) to 18 s (24 k-points, spin-polarised) on 4 vCPUs, summing to 41 s.", "r²SCAN+rVV10 relaxation (13 atoms, 24 k-points, 4 steps): 13 s on 4 vCPUs (AMD EPYC 9R45).", "r²SCAN+rVV10 single point with band energies, 2 runs (13 atoms, 24 k-points): 9 s (bands at 20 k-points) and 56 s (bands at 76 k-points) on 4 vCPUs.", "r²SCAN+rVV10+SOC single point with band energies (13 atoms, 16 k-points, bands at 11 k-points): 37 s on 4 vCPUs (Intel Xeon Platinum 8375C).", "Together these used 11 vCPU-minutes."]}}